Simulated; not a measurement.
{"formula": "KCdSeF", "space_group": "P6_3mc", "property": "refractive index and optical absorption", "method": {"name": "r²SCAN+rVV10 by independent particles, moved to HSE06's gap, without excitons, local fields, phonons or spin–orbit coupling", "program": "dft", "known_error": "In our tests on 54 crystals with direct gaps over 1.2 eV, it missed the refractive index measured below the gap by 3% on average, while Abbe numbers were about a quarter too high, and absorption near the edge was often only half the measured."}, "notes": ["The onsets share the error of HSE06's gap. In our tests on 150 semiconductors to which it gave 1 to 4 eV, HSE06 missed the measured gap by 0.3 eV on average, and was up to about 1 eV too narrow in ionic ones.", "The remaining notes are on the crystal's structure and ground state.", "The gap in r²SCAN+rVV10 is typically 20 to 30% too narrow, by our tests."], "caution": "Some of these results are doubtful; see the notes after them.", "structure": {"cell": {"a": 4.313, "c": 12.262}, "sites": [["K", "2b", "1/3", "2/3", 0], ["Cd", "2a", 0, 0, 0.2382], ["Se", "2b", "1/3", "2/3", 0.3034], ["F", "2a", 0, 0, 0.06]], "relaxed_in": "r²SCAN+rVV10", "starting_structure": "a calculated one from the Alexandria database"}, "values": {"refractive_index_at_long_wavelengths": 1.99, "electronic_permittivity": 3.96, "refractive_index_at_589_nm": 2.12, "refractive_index_at_589_nm_by_polarisation": {"across c": 2.25, "along c": 1.83}, "birefringence_at_long_wavelengths": 0.298, "birefringence_at_589_nm": 0.423, "abbe_number": null, "onset_of_direct_absorption_at_1_per_μm_eV": 2.58, "onset_above_band_gap_eV": 0.01, "onset_of_direct_absorption_at_10_per_μm_eV": 3.09, "direct_absorption_at_589_nm_per_μm": 0, "efficiency_of_an_ideal_solar_cell_0.5_μm_thick_by_direct_absorption_percent": 10.8}, "ground_state": {"method": "r²SCAN+rVV10", "program": "dft", "energy_above_hull_meV_per_atom": 39, "magnetic_order": "none"}, "notes_on_the_results": {"notes": ["Every transition is moved up by 0.56 eV, which makes the least direct gap 2.57 eV, as in HSE06. That is also its band gap.", "The transition across r²SCAN+rVV10's least direct gap, at Γ, is allowed: its Kane energy 2|p|²/m is 6.74 eV, as a mean over polarisations (10 across c and 0.00 along c). That is summed over the 4 transitions within about 0.03 eV of the lowest.", "Some polarisation reaches 1 per μm at 2.57 eV, and at 3.47 eV all of them do, a spread of 0.89 eV. By axis, it is first reached at 2.57 eV across c and 3.47 eV along c.", "Up to 10 eV, the mean ε₂, smoothed by 0.1 eV, has 5 peaks, of which the lowest in energy and the most prominent are 1.8 at 3.3 eV, 6.2 at 5.6 eV, 6.0 at 6.4 eV and 4.6 at 8.0 eV.", "The mean index rises by 0.2125 from 656 to 486 nm, for an Abbe number of 5.3, which doesn't count, since the crystal absorbs at or near those wavelengths.", "Sunlight (AM1.5G) offers 5.3 mA/cm² above the band gap of 2.57 eV, of which a film 500 nm thick on a mirror, with no reflection at its front, absorbs 5.2. With only the radiative loss of a perfect absorber with that gap, a film's efficiency would be 10.8%.", "Spin–orbit coupling, which is left out, narrows the least direct gap by 0.12 eV, and may move the onsets by as much."]}, "run_times": {"this_property": ["HSE06 single point (8 atoms, 54 k-points): 19 s on 16 vCPUs (Intel Xeon).", "r²SCAN+rVV10 single point with independent-particle optics (8 atoms, 147 k-points, 89 bands, k·p interpolation between the k-points): 43 s on 4 vCPUs (Intel Xeon).", "r²SCAN+rVV10 single point with independent-particle optics (8 atoms, 147 k-points, 1 k-point for the optics, 15 empty bands): 11 s on 4 vCPUs (AMD EPYC).", "Together these used 8.7 vCPU-minutes."]}}